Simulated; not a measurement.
{"formula": "La5Ru19P12", "space_group": "P-62m", "property": "Bader charges", "method": {"name": "r²SCAN, with Bader's analysis of the density", "program": "our DFT code", "known_error": "In our tests on over 100 crystals, our DFT code's and VASP's mean charges of an element differed by 0.01 e in the median, and by about 0.3 e at most, in perchlorates, where our DFT code's match a calculation with all the electrons."}, "notes": ["Sites are numbered by element in the order of the structure's list, and are given only where an element's atoms differ by 0.05 e or more.", "A Bader charge is not an oxidation state: in a salt it's usually smaller, and in an alloy it also counts how the atoms share the space.", "Our own script averages the atoms' charges, and gives any maximum of the density on a bond between two like atoms of a non-metal or metalloid to those atoms.", "Electrons between the atoms, as in an electride, count as an atom's unless the density has a maximum there."], "values": {"mean_charges_e": {"La": 1.52, "Ru": -0.14, "P": -0.42}, "charges_of_unlike_sites_e": {"Ru1": -0.7, "Ru2": 0.09, "Ru3": -0.16, "Ru4": -0.17, "Ru5": -0.12, "P1": -0.4, "P2": -0.54, "P3": -0.36}, "mean_basin_volumes_Å3": {"La": 18.7, "Ru": 15.6, "P": 13.9}}, "structure": {"cell": {"a": 12.625, "c": 4.026}, "sites": [["La", "2c", "1/3", "2/3", 0], ["La", "3g", 0.1832, 0, 0.5], ["Ru", "1a", 0, 0, 0], ["Ru", "3f", 0.5554, 0, 0], ["Ru", "3g", 0.7138, 0, 0.5], ["Ru", "6j", 0.1848, 0.8057, 0], ["Ru", "6k", 0.1237, 0.4919, 0.5], ["P", "3f", 0.3774, 0, 0], ["P", "3f", 0.81, 0, 0], ["P", "6k", 0.1708, 0.6965, 0.5]], "relaxed_in": "r²SCAN", "starting_structure": "a calculated one from the Materials Project"}, "ground_state": {"method": "r²SCAN", "program": "our DFT code", "energy_above_hull_meV_per_atom": 4, "magnetic_order": "none"}, "run_times": {"this_property": ["Our DFT code, r²SCAN single point with Bader charges (36 atoms, 192 k-points): 73 s on 16 vCPUs (AMD EPYC)."]}}